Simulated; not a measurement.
{"formula": "Fe2Ru2Ir5", "space_group": "C2/m", "property": "plasma frequency and Fermi velocity", "method": {"name": "r²SCAN", "program": "The DFT code and BoltzTraP2 26.3.1", "known_error": "In our tests on 28 metals, its plasma frequencies missed the measured ones by 13% in the median and were mostly too high, most of all in the magnets Fe and FeSn, at 1.7 and 2.6 times the measured."}, "notes": ["BoltzTraP2 interpolated the bands from 10432 irreducible k-points. The sums over the Fermi surface are at 300 K, without spin–orbit coupling. The plasma frequency is Drude's, unscreened. All electrons are taken to have one mean free path λ, which isn't calculated. Correlations that make electrons heavier are left out.", "These are the figures of the magnetic order that is given, and can change much with that order.", "The remaining notes are on the crystal's structure and ground state.", "r²SCAN puts the magnetic metals Cr, Fe and Co too low in energy beside many of their compounds, so one that has been made can seem unstable, most of all where that element is among its competing phases.", "r²SCAN can give a metal moments that are too large, or that the real one lacks, and can choose the wrong order."], "values": {"plasma_frequency_eV": 3.66, "rms_fermi_velocity_1e5_m_per_s": 3.01, "resistivity_times_mean_free_path_1e-16_ohm_m2": 12.1, "lowest_plasma_frequency_eV": 3.12, "highest_plasma_frequency_eV": 4.08, "resistivity_times_mean_free_path_along_best_axis_1e-16_ohm_m2": 9.73, "resistivity_times_mean_free_path_along_worst_axis_1e-16_ohm_m2": 16.1}, "structure": {"cell": {"a": 11.195, "b": 3.813, "c": 6.036, "beta": 107.83}, "sites": [["Fe", "4i", 0.2206, 0, 0.3293], ["Ru", "4i", 0.3316, 0, 0.0056], ["Ir", "2a", 0, 0, 0], ["Ir", "4i", 0.1155, 0, 0.6705], ["Ir", "4i", 0.441, 0, 0.6671]], "relaxed_in": "r²SCAN", "starting_structure": "a calculated one from the Alexandria database"}, "ground_state": {"method": "r²SCAN", "program": "dft", "energy_above_hull_meV_per_atom": 85, "magnetic_order": "antiferromagnetic"}, "notes_on_the_results": {"notes": ["The plasma frequency is 4.08 eV along b, 3.74 at 18° from [10−1] and 3.12 at 17° from [101], with a root mean square of 3.66. On their own k-mesh, these sums have 0.77 states per eV and atom at the Fermi level.", "The resistivity times λ is 9.73 × 10⁻¹⁶ Ω m² along b, 12.1 at 16° from [10−1] and 16.1 at 19° from [101], with a harmonic mean of 12.1."]}, "run_times": {"this_property": ["r²SCAN single point with band energies, 32 runs (9 atoms, 784 k-points, spin-polarised): from 36 s (bands at 186 k-points) to 3.3 min (bands at 614 k-points) on 16 vCPUs, summing to 41 min.", "BoltzTraP2, band interpolation and Boltzmann transport, 3 runs (9 atoms, 14 bands): from 5 s (186 irreducible k-points) to 10 s (1,313 irreducible k-points) on 4 vCPUs (Intel Xeon), summing to 21 s.", "BoltzTraP2, band interpolation and Boltzmann transport, 2 runs (9 atoms, 14 bands): 30 s (3,350 irreducible k-points) and 5.8 min (10,432 irreducible k-points) on 32 vCPUs.", "Together these used 14 vCPU-hours."]}}